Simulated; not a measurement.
{"formula": "InOBr", "space_group": "Pmmn", "property": "large polarons", "method": {"name": "r²SCAN+rVV10, by Fröhlich's model and Feynman's solution of it, from the band masses, the Born charges and the vibrations at Γ, with the response to a field in r²SCAN", "program": "dft", "known_error": "In our tests on six simple semiconductors and halides, the electrons' coupling lay within 20% of the value that follows from measurements in five (listed by Devreese, arXiv:cond-mat/0004497) and was half of it in CuCl (whose measured phonon we took from memory), and holes, edges of d or f bands and compounds of Pb, Bi or Po weren't tested."}, "notes": ["Spin–orbit coupling is left out. Where an edge is made of the levels of In or Br, other than s levels, it can change that carrier's mass severalfold, and the other values change with the mass.", "Masses are in electron masses, at the polar phonons' energy from each band edge, and α is the Fröhlich coupling. The model leaves out short-range forces, which can trap a carrier whatever its α.", "Here k is in the reciprocal vectors of the cell that is given.", "The remaining notes are on the crystal's structure and ground state.", "The gap in r²SCAN+rVV10 is typically 20 to 30% too narrow, by our tests."], "caution": "Some of these results are doubtful; see the notes after them.", "structure": {"origin_choice": 2, "cell": {"a": 3.632, "b": 4.054, "c": 8.655}, "sites": [["In", "2a", 0.25, 0.25, 0.1145], ["O", "2b", 0.25, 0.75, 0.0379], ["Br", "2b", 0.25, 0.75, 0.66]], "relaxed_in": "r²SCAN+rVV10", "starting_structure": "a calculated one from the Materials Project"}, "values": {"electron_frohlich_coupling": 1.35, "electron_polaron_binding_meV": 52, "electron_polaron_mass_m_e": 0.36, "hole_frohlich_coupling": null, "hole_polaron_binding_meV": null, "hole_polaron_mass_m_e": null, "mean_longitudinal_polar_phonon_meV": 38}, "ground_state": {"method": "r²SCAN+rVV10", "program": "dft", "energy_above_hull_meV_per_atom": 0, "magnetic_order": "none"}, "notes_on_the_results": {"notes": ["ε∞ is 3.85 and ε₀ is 7.71, and 1/ε∞ − 1/ε₀, as a mean over directions, is 0.126. The longitudinal polar modes that screen most lie between 14 and 71 meV. One mean stands for them only roughly.", "Electrons, at Γ: the conductivity mass is 0.28, and α uses ⟨√m⟩² = 0.28. Summed over the polar modes, α is 1.35, and with a mean phonon of 38 meV the length √(ħ/2mω) is 18.9 Å. The polaron is bound by 52.1 meV, and its mass is 0.36.", "Holes, at the zone-boundary point k = (0, 0, 0.5): the conductivity mass is 0.75, and α uses ⟨√m⟩² = 1.2. Summed over the polar modes, α is 2.79, and with a mean phonon of 37 meV the length √(ħ/2mω) is 9.4 Å. The polaron is bound by 108 meV, and its mass is 2.2. With the band's anisotropy, the coupling is taken to add to the polaron's mass as α = 4.35 would in a round band. By direction and band, the masses run from about 0.29 to 6.6 or more, so one mass stands for them only roughly. None of these numbers for the holes counts as a value, since in r²SCAN+rVV10 another valley at a point near k = (0.36, 0, 0.5), or a flat stretch of the band, lies within 0.05 eV of their edge, and the model leaves that out."]}, "run_times": {"this_property": ["r²SCAN+rVV10 finite-difference Γ-point phonons with their ground state (6 atoms, 120 k-points): 60 s on 16 vCPUs (Intel Xeon).", "r²SCAN DFPT permittivity and Born charges with their ground state (6 atoms, 120 k-points, further k-points of its own for the field's response): 23 s on 4 vCPUs (AMD EPYC).", "r²SCAN+rVV10 single point with band energies, 5 runs (6 atoms, 80 k-points): from 8 s (bands at 24 k-points) to 12 s (bands at 56 k-points) on 4 vCPUs (Intel Xeon), summing to 50 s.", "Together these used 21 vCPU-minutes."]}}